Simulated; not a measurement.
{"formula": "Sr9Cu2Zn4O14", "space_group": "C2/m", "property": "point defect", "of": {"defect": "Sr on Zn's site", "site": ["Zn", "4i", 0.3975, 0, 0.4616]}, "method": {"name": "HSE06 supercell at one k-point, with the atoms held where r²SCAN left them after a search in PBEsol, and corrected for its size", "program": "VASP 6.6.1, with our DFT code for the band gap and the permittivities, and pydefect 0.10.1 for the correction", "known_error": "This sort of defect wasn't checked systematically, but donors' levels deeper than 0.1 eV were 0.3 eV from measured ones on average, and anion vacancies' 0.5 eV; it binds localised holes less deeply than our study in r²SCAN, by up to 2 eV in the widest gaps."}, "notes": ["An electron that might trap itself beside it wasn't sought. Only the nearest neighbours are listed, so longer bonds may be left out.", "The remaining notes are on the crystal's structure and ground state.", "r²SCAN binds monovalent Cu in oxides too weakly against divalent Cu and the metal, by about 0.1 eV for each Cu atom in our test against measurement. So it makes Cu₂O unstable against CuO and Cu, though the real one is stable.", "r²SCAN puts Cu's and Ag's filled d levels too high, so such a compound's gap is typically 0.8 to 1.5 eV too narrow, and can close."], "caution": "Some of these results are doubtful; see the notes after them.", "structure": {"cell": {"a": 22.109, "b": 3.614, "c": 11.298, "beta": 98.62}, "sites": [["Sr", "2a", 0, 0, 0], ["Sr", "4i", 0.0096, 0, 0.3087], ["Sr", "4i", 0.1866, 0, 0.3977], ["Sr", "4i", 0.1862, 0, 0.7251], ["Sr", "4i", 0.1934, 0, 0.0703], ["Cu", "4i", 0.3933, 0, 0.1238], ["Zn", "4i", 0.3899, 0, 0.7972], ["Zn", "4i", 0.3975, 0, 0.4616], ["O", "4i", 0.0811, 0, 0.5906], ["O", "4i", 0.0936, 0, 0.1437], ["O", "4i", 0.2974, 0, 0.7689], ["O", "4i", 0.3033, 0, 0.4297], ["O", "4i", 0.3095, 0, 0.0986], ["O", "4i", 0.4114, 0, 0.6355], ["O", "4i", 0.4748, 0, 0.1497]], "relaxed_in": "r²SCAN", "starting_structure": "a measured one from the Crystallography Open Database"}, "values": {"host_band_gap_eV": 3.63, "stable_charges": [1, 0], "transition_levels": [{"charges": "+1/0", "above_valence_band_eV": 0.49, "below_conduction_band_eV": 3.14}]}, "ground_state": {"method": "r²SCAN", "program": "our DFT code", "energy_above_hull_meV_per_atom": 2, "magnetic_order": "none"}, "notes_on_the_results": {"notes": ["Charges from +2 to −2 were calculated, in a supercell of 87 atoms whose images lie 10.8 Å apart. There, at one mean-value k-point, away from Γ, VASP relaxed 18 defect structures with PBEsol, and then, with r²SCAN, the best at each charge that the defect held. A relaxation stops, often at its first step in the second functional, once it is predicted to gain under 4 meV more in the first or 8 meV in the second, and that gain is counted. One that runs out of steps may have up to 50 meV left. The size correction (after Kumagai and Oba) uses a static permittivity of 12.0 to 13.2 by axis. Of two sites it is on the one that is lowest at a charge of 0, by 0.37 eV in PBEsol. Its other charges were started only there, and on another site its levels may differ.", "VASP then ran HSE06 on two of the defect's structures and on the perfect cell, with the atoms held. Those are the states that were stable in r²SCAN or might become so, and the hybrid hasn't tested any other charge. The valence-band top is the perfect cell's highest level, moved by r²SCAN's step from its k-point to the true top, and the gap of 3.6 eV is HSE06's by our DFT code.", "As the Fermi level rises through the gap, the defect's charge goes from +1 to 0. (+1/0) lies 0.49 eV above the valence-band top and 3.14 eV below the conduction-band bottom. No negative state was found to be stable in the gap.", "Counting from the valence-band top, the study from r²SCAN's energies, in the same gap, has (+1/0) at 0.76 eV. That study's energy at a charge of +1 isn't plain r²SCAN's, whose self-interaction tends to spread a carrier. The trapped hole's energy is taken from its orbital, as calculated in the same structure without that carrier.", "At a charge of 0, it has 4 O at 2.27 to 2.44 Å, where Zn had 4 O at 1.94 to 2.06 Å, and lies 0.5 Å off the site. At a charge of +1, with one unpaired electron and 83% of the atoms' spin on one Cu and one O, it has 4 O at 2.25 to 2.43 Å, where Zn had 4 O at 1.94 to 2.06 Å, and lies 0.5 Å off the site, and one O atom has moved 0.7 Å away from the defect's site.", "With self-interaction taken out, the study in r²SCAN traps a hole 0.76 eV from the valence-band top, at a charge of +1. Methods can differ by half an eV or more on such a carrier, even on one structure.", "HSE06 often makes so wide a gap too narrow, by a few tenths of an eV or, in the widest, by over 2 eV, so levels may lie further from one edge or both than is given, and one just inside the true gap may be missed."]}, "run_times": {"this_property": ["Our DFT code, r²SCAN single point (29 atoms, 40 k-points): 28 s on 4 vCPUs (AMD EPYC).", "Our DFT code, HSE06 single point with band energies (29 atoms, 40 k-points, bands at 2 k-points): 4.3 min on 32 vCPUs (AMD EPYC).", "Our DFT code, r²SCAN single point with band energies (29 atoms, 60 k-points, bands at 4 k-points): 11 s on 16 vCPUs (AMD EPYC).", "Our DFT code, r²SCAN DFPT Γ-point phonons, permittivity and Born charges with their ground state (29 atoms, 40 k-points, further k-points of its own for the field's response): 3.1 min on 16 vCPUs (AMD EPYC).", "pydefect, finite-size charge corrections, 18 runs: 2 to 6 s each on 4 vCPUs, summing to 46 s.", "Its runs, timed or not, include those on the perfect crystal, and the semilocal search for the defect's structures."]}}